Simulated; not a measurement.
{"conductor": "Nb3Al (A15)", "space_group": "Pm-3n (223)", "shape": "a free-standing wire along [100]", "atoms_in_the_bare_cut's_repeat": "Al6Nb18", "nominal_diameter_nm_at_r²SCAN's_lattice": 1.02, "series": ["The wires of Nb3Al (A15) along [100]"], "about": "The ballistic conductance counts the channels that are open along the current, with the atoms at rest. It's the most that this perfect periodic structure could pass, with ideal contacts, and isn't a resistivity: a real line conducts far less once it's longer than a mean free path, and roughness can scatter its surface's states most.", "method": "Plane-wave PAW DFT in VASP, in r²SCAN, PBEsol and RPBE, at 450 eV, with the datasets Al and Nb_pv, about 11 Å of vacuum and no dipole correction. The structure is r²SCAN's, and in PBEsol and RPBE it's scaled evenly to that method's own bulk volume, without being relaxed again. The self-consistent run, which gives the work function, has a Gaussian smearing of 0.06 eV, and k-points that span 60 Å or more. In its fixed potential we took the bands and their slopes at 39 k-points in r²SCAN, on a mesh that is 3 times as fine near the Fermi level. Our own script then continued each level linearly across its cell of that mesh, found the chemical potential at 300 K, and averaged the number of open channels over the electrons' energies. The bulk's values are calculated likewise, along the same direction. The nominal diameter and cross-section are those of a cylinder that holds the conductor's atoms at the bulk's mean volume for an atom. The excess energy is at 0 K, over as much of the bulk crystal as its atoms make. 1 fΩ m² is 10⁻¹⁵ Ω m², and one quantum is 77.5 µS.", "structure_found_by": "Of the round cuts of about this diameter through the crystal, we took the one that breaks the fewest bonds for its girth and keeps near the formula, by a count of bonds and not by DFT. It keeps r²SCAN's bulk lattice along its axis, in the shortest repeat. PBEsol relaxed all its atoms, both as cut and from a shaken start with no symmetry. The shaken one ended 0.067 eV lower, and r²SCAN then relaxed that. Longer repeats and other packings weren't searched, so it needn't be the lowest form, and a real wire might reconstruct or break up. r²SCAN's relaxation has 0.1 eV of smearing, and k-points that span 80 Å or more. With those it also tried a start with parallel moments and one with mixed signs. The cell is 0.145 eV lower with moments, so it was relaxed again with them, and the other methods start from those. Each method's final run also started from larger moments, whose state is taken, with no further relaxation, if it's over 3 meV lower. r²SCAN was also searched again with its final run's settings, from parallel and mixed moments, and the lowest settled state is taken if it's over 3 meV lower, in that method alone and with no further relaxation. Another magnetic order may be lower still.", "tests": "Our sums gave free electrons' exact conductance within 1% in one, two and three dimensions, but they can miscount at a node or a small gap, usually upwards, unless the mesh there is very fine. Several metals' bulk conductances are within about 1% of those that a second code, our DFT code, gave by another method, and CoSi's and CuAl2's within 3%. A finer mesh moved most tested bulks' by at most about 1%. In six wires, of Cu, Ru, Mo, NiAl, CoSi and NbAs, a cutoff of 600 eV, 5 Å more vacuum or denser k-points in the self-consistent run moved r²SCAN's conductance by at most 1.3%, its excess energy by 0.2% and its work function by 0.09 eV (2%). Two other settings matter more. ", "lab_check": "The conductance hasn't been checked against measurements. The work functions missed our check, on 24 clean faces of ten elements, in films of 1.5 nm or more, against Derry, Kern and Worth's recommended values (as arXiv:1902.07811 quotes them). On average r²SCAN's were 0.28 eV (5.9%) off, PBEsol's 0.20 eV (4.2%) and RPBE's 0.41 eV (8.7%), mostly too low, where our mark was 5%. Their changes between faces were 38 to 43% off, against a mark of 35%, though about 89% had the right sign.", "doubts": ["Some of these results are doubtful; see the notes after them."], "results": {"r²SCAN": {"ballistic_conductance_along": {"[100]": {"in_quanta_of_2e2_over_h": 3.02, "per_area_of_the_cross_section_per_fOhm_m2": 0.288, "the_bulk's_per_fOhm_m2": 0.964, "over_the_bulk's": 0.298, "quanta_with_the_chemical_potential_shifted_by_eV": {"-0.2": 3.26, "-0.1": 3.9, "+0.1": 2.61, "+0.2": 3.55}, "percent_in_the_up_spin": 75, "conductivity_over_the_bulk's_if_all_states_had_one_lifetime": 0.215}}, "density_of_states_at_the_chemical_potential_per_eV_and_atom_of_the_conductor": 0.706, "the_bulk's_density_of_states": 1.75, "work_function_eV": 3.97, "excess_energy_eV_per_atom": 1.047, "excess_energy_per_nominal_surface_J_m2": 2.42, "moments_in_the_atoms'_spheres_muB": {"least": -0.18, "most": 0.48, "sum": 2.23}}, "PBEsol": {"lengths_scaled_by": 0.9917, "ballistic_conductance_along": {"[100]": {"in_quanta_of_2e2_over_h": 4.2, "per_area_of_the_cross_section_per_fOhm_m2": 0.407, "the_bulk's_per_fOhm_m2": 0.967, "over_the_bulk's": 0.421, "quanta_with_the_chemical_potential_shifted_by_eV": {"-0.2": 3.29, "-0.1": 3.49, "+0.1": 4.14, "+0.2": 3.27}, "percent_in_the_up_spin": 66, "conductivity_over_the_bulk's_if_all_states_had_one_lifetime": 0.273}}, "density_of_states_at_the_chemical_potential_per_eV_and_atom_of_the_conductor": 1.12, "the_bulk's_density_of_states": 1.7, "work_function_eV": 3.97, "excess_energy_eV_per_atom": 1.088, "excess_energy_per_nominal_surface_J_m2": 2.56, "moments_in_the_atoms'_spheres_muB": {"least": -0.08, "most": 0.3, "sum": 0.91}}, "RPBE": {"lengths_scaled_by": 1.0073, "ballistic_conductance_along": {"[100]": {"in_quanta_of_2e2_over_h": 3.83, "per_area_of_the_cross_section_per_fOhm_m2": 0.36, "the_bulk's_per_fOhm_m2": 0.961, "over_the_bulk's": 0.374, "quanta_with_the_chemical_potential_shifted_by_eV": {"-0.2": 3.35, "-0.1": 3.5, "+0.1": 3.87, "+0.2": 3.27}, "percent_in_the_up_spin": 70, "conductivity_over_the_bulk's_if_all_states_had_one_lifetime": 0.255}}, "density_of_states_at_the_chemical_potential_per_eV_and_atom_of_the_conductor": 1.1, "the_bulk's_density_of_states": 1.91, "work_function_eV": 3.78, "excess_energy_eV_per_atom": 0.929, "excess_energy_per_nominal_surface_J_m2": 2.12, "moments_in_the_atoms'_spheres_muB": {"least": -0.12, "most": 0.39, "sum": 1.2}}, "PBEsol+SOC": {"no_result": "It's magnetic in PBEsol, and we added spin–orbit coupling only where there are no moments."}}, "agreement_on_the_conductance_per_area": {"[100]": {"range_across_methods_as_percent_of_their_mean": 34, "it_is": "below the bulk's in every method"}}, "inside_the_wire": {"about": "In r²SCAN. The shares of the conductance along [100] weigh each state by its projections on the atoms' spheres, which favour d orbitals.", "a_bond_joins_atoms_of_the_ideal_cut_within_A": 3.49, "percent_of_the_bulk's_bonds_lost": 29, "mean_change_in_a_bond's_length_percent": -2.3, "widest_distance_across_between_nuclei_A": 9.0, "percent_of_atoms_that_lost_a_bond": 79, "percent_of_the_conductance_on_those": 87}, "structure_in_r²SCAN": {"repeat_A": [[5.2049, 0.0, 0.0]], "currents'_directions": {"[100]": [1.0, 0.0, 0.0]}, "atoms_A": [["Nb", 2.59, 5.379, 9.248], ["Al", 0.004, 4.066, 9.232], ["Nb", -0.039, 6.566, 10.643], ["Nb", -0.021, 6.67, 7.94], ["Nb", 2.612, 2.832, 9.249], ["Nb", 1.243, 4.108, 11.753], ["Nb", 3.914, 4.098, 11.714], ["Nb", 1.242, 4.133, 6.713], ["Nb", 3.92, 4.107, 6.763], ["Nb", 2.585, 8.146, 9.294], ["Al", 2.56, 6.572, 11.849], ["Al", 2.585, 6.559, 6.651], ["Nb", -0.064, 1.64, 7.867], ["Nb", -0.053, 1.649, 10.625], ["Nb", -0.013, 6.532, 5.449], ["Nb", -0.038, 6.914, 13.112], ["Al", -0.006, 9.324, 9.326], ["Al", 2.604, 1.57, 11.723], ["Al", 2.596, 1.567, 6.76], ["Nb", 2.989, 0.371, 9.241], ["Nb", 1.243, 8.96, 11.845], ["Nb", 3.885, 8.963, 11.74], ["Nb", 1.228, 8.935, 6.879], ["Nb", 3.956, 8.939, 6.852]], "their_moments_muB": [0.03, 0.0, -0.03, -0.06, -0.01, 0.14, 0.09, 0.04, 0.03, -0.19, 0.0, 0.0, 0.1, 0.06, 0.09, 0.02, 0.0, 0.0, 0.0, -0.1, 0.47, 0.39, 0.46, 0.46]}, "notes_on_the_results": {"doubts": ["It has moments in r²SCAN, unlike the bulk in these runs. r²SCAN tends to overestimate a metal's moments, so they may be too large or spurious."]}, "run_times": ["r²SCAN relaxation of a bulk crystal, in VASP, 2 runs (8 atoms): 41 to 96 s each on 16 vCPUs (AMD EPYC).", "r²SCAN bands of a bulk crystal, in VASP (8 atoms): 322 s on 32 vCPUs (AMD EPYC).", "PBEsol relaxation of a bulk crystal, in VASP, 2 runs (8 atoms): 20 to 52 s each on 16 vCPUs (AMD EPYC).", "PBEsol bands of a bulk crystal, in VASP (8 atoms): 122 s on 32 vCPUs (Intel Xeon).", "RPBE relaxation of a bulk crystal, in VASP, 2 runs (8 atoms): 23 to 53 s each on 16 vCPUs (AMD EPYC).", "RPBE bands of a bulk crystal, in VASP (8 atoms): 113 s on 32 vCPUs (AMD EPYC).", "PBEsol bands with spin–orbit coupling of a bulk crystal, in VASP (8 atoms): 656 s on 32 vCPUs (AMD EPYC).", "PBEsol relaxation of a wire, in VASP, 2 runs (24 atoms): 1,423 to 1,948 s each on 32 vCPUs (AMD EPYC, Intel Xeon).", "r²SCAN relaxation of a wire, in VASP, 2 runs (24 atoms): 1,974 to 3,934 s each on 32 vCPUs (AMD EPYC).", "r²SCAN single point of a wire, in VASP, 5 runs (24 atoms): 1,491 to 8,972 s each on 32 vCPUs (AMD EPYC, Intel Xeon).", "r²SCAN relaxation of a wire, in VASP, which ended unfinished, 2 runs (24 atoms): 2,435 to 4,556 s each on 32 vCPUs (AMD EPYC, Intel Xeon).", "r²SCAN bands of a wire, in VASP (24 atoms): 5,192 s on 32 vCPUs (AMD EPYC).", "r²SCAN single point of a bulk crystal, in VASP (8 atoms): 185 s on 16 vCPUs (AMD EPYC).", "PBEsol bands of a wire, in VASP (24 atoms): 3,627 s on 32 vCPUs (Intel Xeon).", "PBEsol single point of a wire, in VASP (24 atoms): 666 s on 32 vCPUs (AMD EPYC).", "PBEsol single point of a bulk crystal, in VASP (8 atoms): 93 s on 16 vCPUs (Intel Xeon).", "RPBE bands of a wire, in VASP (24 atoms): 3,439 s on 32 vCPUs (AMD EPYC).", "RPBE single point of a wire, in VASP (24 atoms): 622 s on 32 vCPUs (Intel Xeon).", "RPBE single point of a bulk crystal, in VASP (8 atoms): 110 s on 16 vCPUs (AMD EPYC)."]}